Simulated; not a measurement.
{"formula": "Cd2Ru2O7", "space_group": "Fd-3m", "property": "phonon spectrum", "method": {"name": "harmonic phonons by finite displacements in r²SCAN", "program": "The DFT code for the forces and phonopy 4.13 for the interpolation, with our own scripts for the force constants and sums", "known_error": "In our tests of r²SCAN on magnetic insulators, mostly with a U, the highest optical frequency at Γ, without any longitudinal shift, was typically 1% from the measured one and at worst 35% (17 crystals), and the entropy, which lacks the spins' part, up to 22% too low (4)."}, "notes": ["The force constants are from frozen waves at 4 distinct wavevectors, on a superlattice that is at least 14 Å across.", "Its magnetic state has less symmetry than its space group, as has any distortion that comes with it, which can split modes, and where it makes two kinds of one named point, the softer is listed.", "The LO–TO splitting is from Born charges and ε∞ found by perturbation theory with PBEsol+U, on the crystal as relaxed in PBEsol+U, with a U of 3.5 eV on Ru, so the longitudinal modes and the highest frequency are less sure than the rest.", "The optical frequencies at Γ are without the shift of the longitudinal modes.", "The sums over the modes are given whether or not the crystal survives to each temperature, and leave out anharmonicity, thermal expansion and the spins' part.", "An instability between the calculated wavevectors could be missed, as could a weak one to a uniform strain.", "The Debye temperature is that of a Debye spectrum with the same mean frequency, and can lie far from the usual one, which rests on the sound waves.", "The dispersion's lines are in the reciprocal axes of the conventional cell, and run from Γ up to the wave that doubles the primitive cell. A point with * is interpolated, which is least sure for the lowest branches, and can make a real mode imaginary. At ζ = 0 the longitudinal modes have their shift for that direction. The moments make some equivalent directions unlike. Each line is only one of those, and its indices don't say which.", "The remaining notes are on the crystal's structure and ground state.", "r²SCAN can choose the wrong magnetic order, or give one to a crystal that really has none."], "caution": "The crystal's structure or ground state is in some doubt; see the notes after the results.", "structure": {"origin_choice": 2, "cell": {"a": 10.135}, "sites": [["Cd", "16c", 0, 0, 0], ["Ru", "16d", 0.5, 0.5, 0.5], ["O", "8a", 0.125, 0.125, 0.125], ["O", "48f", 0.4301, 0.125, 0.125]], "relaxed_in": "r²SCAN", "starting_structure": "a calculated one from the Materials Project"}, "values": {"has_imaginary_modes": false, "highest_frequency_cm-1": 800, "optical_frequencies_at_gamma_cm-1": [78, 78, 80, 80, 87, 93, 98, 98, 99, 113, 113, 142, 147, 147, 174, 188, 191, 191, 197, 211, 218, 224, 225, 225, 259, 259, 265, 276, 282, 282, 299, 335, 348, 348, 353, 356, 366, 366, 366, 396, 396, 396, 434, 434, 440, 443, 448, 450, 475, 475, 492, 508, 525, 525, 591, 593, 593, 648, 658, 658, 781, 784, 784], "highest_longitudinal_frequency_at_gamma_cm-1": 787, "frequencies_at_zone_boundary_cm-1": {"X": [66, 75, 84, 84, 84, 84, 84, 87, 100, 100, 112, 114, 153, 153, 154, 155, 165, 169, 169, 181, 183, 183, 208, 209, 213, 213, 245, 245, 255, 278, 279, 285, 285, 312, 316, 348, 348, 356, 360, 362, 370, 370, 381, 408, 409, 409, 415, 434, 434, 442, 465, 481, 481, 485, 493, 540, 588, 598, 598, 622, 653, 670, 743, 743, 781, 798], "L": [67, 68, 71, 75, 81, 89, 91, 98, 100, 102, 104, 104, 122, 135, 144, 157, 164, 170, 175, 177, 186, 191, 203, 209, 222, 225, 239, 249, 256, 264, 282, 284, 289, 310, 326, 344, 353, 355, 361, 366, 368, 374, 393, 398, 408, 411, 434, 434, 440, 442, 461, 473, 493, 495, 508, 515, 589, 596, 607, 642, 648, 660, 706, 772, 785, 790]}, "dispersion_cm-1": {"(ζ, 0, 0)": {"ζ = 0": [0, 0, 0, 78, 78, 80, 80, 87, 93, 98, 99, 99, 113, 118, 142, 147, 147, 174, 188, 191, 191, 197, 211, 218, 224, 225, 233, 259, 265, 270, 276, 282, 282, 299, 335, 348, 349, 353, 356, 366, 366, 370, 396, 396, 424, 434, 440, 442, 443, 448, 450, 475, 489, 492, 508, 525, 591, 591, 593, 636, 648, 658, 687, 781, 784, 787], "ζ = 1/2*": [51, 52, 78, 80, 81, 82, 87, 92, 99, 102, 109, 109, 125, 132, 135, 139, 154, 170, 183, 189, 193, 201, 202, 202, 218, 225, 242, 246, 253, 263, 281, 283, 299, 307, 321, 340, 348, 356, 360, 361, 370, 372, 390, 394, 422, 423, 428, 443, 444, 448, 454, 477, 484, 501, 507, 525, 592, 594, 609, 640, 650, 658, 698, 778, 782, 788], "ζ = 1": [68, 72, 78, 80, 82, 83, 87, 88, 98, 103, 108, 110, 150, 155, 160, 160, 160, 178, 180, 180, 190, 191, 191, 203, 206, 220, 229, 242, 267, 272, 283, 293, 298, 301, 309, 327, 339, 357, 363, 368, 373, 375, 394, 395, 396, 420, 425, 443, 446, 448, 451, 481, 488, 502, 507, 526, 594, 599, 638, 639, 643, 658, 732, 753, 783, 793]}, "(ζ, ζ, 0)": {"ζ = 0": [0, 0, 0, 78, 78, 80, 80, 87, 93, 98, 99, 99, 113, 118, 142, 147, 147, 174, 188, 191, 191, 197, 211, 218, 224, 225, 233, 259, 265, 270, 276, 282, 282, 299, 335, 348, 349, 353, 356, 366, 366, 370, 396, 396, 424, 434, 440, 442, 443, 448, 450, 475, 489, 492, 508, 525, 591, 591, 593, 636, 648, 658, 687, 781, 784, 787], "ζ = 1/2*": [62, 67, 80, 81, 83, 85, 90, 96, 96, 104, 113, 124, 127, 133, 140, 143, 152, 175, 176, 177, 182, 185, 199, 214, 219, 227, 245, 251, 265, 268, 276, 279, 301, 309, 311, 343, 350, 354, 363, 367, 369, 371, 382, 405, 413, 416, 429, 434, 435, 449, 454, 480, 484, 500, 502, 527, 590, 593, 605, 642, 653, 657, 709, 763, 785, 796], "ζ = 1": [66, 75, 84, 84, 84, 84, 84, 87, 100, 100, 112, 114, 153, 153, 154, 155, 165, 169, 169, 181, 183, 183, 208, 209, 213, 213, 245, 245, 255, 278, 279, 285, 285, 312, 316, 348, 348, 356, 360, 362, 370, 370, 381, 408, 409, 409, 415, 434, 434, 442, 465, 481, 481, 485, 493, 540, 588, 598, 598, 622, 653, 670, 743, 743, 781, 798]}, "(ζ, ζ, ζ)": {"ζ = 0": [0, 0, 0, 78, 78, 80, 80, 87, 93, 98, 98, 103, 113, 117, 142, 147, 147, 174, 190, 191, 191, 197, 217, 218, 224, 225, 235, 259, 265, 268, 276, 282, 282, 299, 337, 348, 349, 353, 356, 366, 366, 374, 396, 396, 422, 434, 437, 443, 444, 448, 450, 475, 483, 492, 514, 525, 591, 591, 593, 619, 654, 658, 692, 781, 784, 786], "ζ = 1/4*": [43, 45, 77, 79, 80, 81, 85, 89, 99, 102, 104, 110, 122, 129, 130, 144, 149, 166, 181, 188, 191, 202, 206, 213, 220, 232, 240, 252, 259, 266, 273, 281, 291, 303, 339, 344, 349, 351, 360, 366, 368, 375, 389, 402, 415, 422, 431, 438, 443, 449, 456, 473, 486, 495, 511, 520, 589, 594, 601, 629, 652, 659, 698, 778, 784, 788], "ζ = 1/2": [67, 68, 71, 75, 81, 89, 91, 98, 100, 102, 104, 104, 122, 135, 144, 157, 164, 170, 175, 177, 186, 191, 203, 209, 222, 225, 239, 249, 256, 264, 282, 284, 289, 310, 326, 344, 353, 355, 361, 366, 368, 374, 393, 398, 408, 411, 434, 434, 440, 442, 461, 473, 493, 495, 508, 515, 589, 596, 607, 642, 648, 660, 706, 772, 785, 790]}}, "density_of_states": {"bin_width_cm-1": 50, "percent_of_modes": [0, 13, 10, 11, 8, 8, 6, 10, 9, 6, 3, 3, 4, 3, 1, 4, 0]}, "mean_frequency_cm-1": 328, "mean_frequency_by_element_cm-1": {"Cd": 115, "Ru": 255, "O": 410}, "debye_temperature_of_the_mean_frequency_K": 630, "widest_gap_cm-1": 46, "branch_groups": [{"branches": 56, "range_cm-1": [0, 540], "kinetic_energy_percent": {"O": 58, "Cd": 21, "Ru": 21}}, {"branches": 6, "range_cm-1": [586, 670], "kinetic_energy_percent": {"O": 97}}, {"branches": 4, "range_cm-1": [687, 800], "kinetic_energy_percent": {"O": 97}}], "zero_point_energy_meV_per_atom": 61.0, "vibrational_free_energy_meV_per_atom": {"50 K": 61, "100 K": 59, "200 K": 48, "298 K": 29, "600 K": -65, "1000 K": -246}, "vibrational_entropy_J_per_K_mol_atoms": {"50 K": 1.7, "100 K": 6.0, "200 K": 14.7, "298 K": 21.9, "600 K": 37.1, "1000 K": 49.3}, "isochoric_heat_capacity_J_per_K_mol_atoms": {"50 K": 3.8, "100 K": 9.0, "200 K": 16.1, "298 K": 19.7, "600 K": 23.3, "1000 K": 24.3}, "isochoric_specific_heat_at_298_K_J_per_g_K": 0.403, "mean_on_site_force_constant_N_per_m": {"Cd": 120, "Ru": 486, "O": 191}, "rms_displacement_along_one_axis_at_298_K_Å": {"Cd": 0.089, "Ru": 0.054, "O": 0.086}, "rms_displacement_along_one_axis_at_0_K_Å": {"Cd": 0.04, "Ru": 0.03, "O": 0.058}}, "ground_state": {"method": "r²SCAN", "program": "dft", "energy_above_hull_meV_per_atom": 0, "magnetic_order": "antiferromagnetic"}, "notes_on_the_results": {"notes": ["The zone's boundary is listed only where a wave doubles the cell. The softest mode there has 55% of its kinetic energy on Cd, 24% on O and 21% on Ru. O moves furthest.", "The forces are those of its calculated antiferromagnetic order at 0 K.", "The remaining notes are on the crystal's structure and ground state.", "In its magnetic order, a distortion shifts atoms by up to 0.06 Å, which is averaged out in the structure that is given.", "Without a U, the gap in r²SCAN of a compound with moments on an open d shell can be several times too narrow.", "The ground state leaves out spin–orbit coupling, which is strong on Ru, and can change or remove the moments, and with them the order and any gap."]}, "run_times": {"this_property": ["r²SCAN single point, 83 runs (spin-polarised): from 56 s to 5.7 min (both of those: 44 atoms, 108 k-points) on 16 vCPUs, summing to 4.2 h.", "PBEsol+U single point, 6 runs (44 atoms, 36 k-points, spin-polarised): 39 to 84 s each on 4 vCPUs (AMD EPYC), summing to 6.1 min.", "PBEsol+U single point, 2 runs (44 atoms, spin-polarised): 38 s (72 k-points) and 53 s (128 k-points) on 16 vCPUs (AMD EPYC).", "PBEsol+U search for the lowest filling of the orbitals (44 atoms, 4 k-points, spin-polarised, light settings): 14 s on 4 vCPUs (AMD EPYC).", "PBEsol+U relaxation (44 atoms, 36 k-points, spin-polarised, 7 steps): 37 s on 16 vCPUs (AMD EPYC).", "PBEsol+U single point with band energies, 2 runs (44 atoms, 72 k-points, spin-polarised): 25 s (bands at 3 k-points) and 88 s (bands at 45 k-points) on 16 vCPUs (AMD EPYC).", "PBEsol+U DFPT permittivity and Born charges with their ground state (44 atoms, 72 k-points, further k-points of its own for the field's response, spin-polarised): 4.2 min on 16 vCPUs (AMD EPYC).", "phonopy, phonon spectrum and thermal properties from given force constants (22 atoms): 6 s on 4 vCPUs (AMD EPYC).", "phonopy, phonon density of states from given force constants (22 atoms): 4 s on 4 vCPUs (AMD EPYC).", "phonopy, phonon dispersion from given force constants (22 atoms): 1 s on 4 vCPUs (AMD EPYC).", "Together these used 69 vCPU-hours."]}}